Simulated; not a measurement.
{"formula": "Sr2EuNbO6", "space_group": "P2_1/c", "property": "Mössbauer parameters", "of": {"nucleus": "151Eu"}, "method": {"name": "r²SCAN", "program": "dft", "known_error": "In our tests its isomer shifts missed 26 measured ones by 1.3 mm/s on average, of a range of 14."}, "notes": ["The parameters are for atoms at rest. Velocities are for the γ ray of 21.54 keV. The coupling is eQVzz, for the ground level's tabulated quadrupole moment Q of +903 mb (Stone, IAEA, INDC(NDS)-0833, 2021).", "The isomer shift is against EuF₃, from the density at the nucleus by a straight line that is fitted to the measured shifts of 26 sites. It spreads the shifts of Eu(II) about half as widely again as they are measured. For Eu(III) it has held only in oxides and a fluoride. Beside Cl and Br, r²SCAN left that ion partly divalent, and its shift 4 mm/s too low. We haven't compared this nucleus's calculated couplings with measured ones.", "Spin–orbit coupling is left out, which can move the gradients at and beside Eu. In our tests it moved some heavy elements' by next to nothing, and Bi's in Bi₂Se₃ by over half.", "The gradients are those of the magnetic state, whose order, uneven filling of the orbitals or slight distortion can give a site a gradient or an asymmetry that the structure's symmetry forbids.", "The remaining notes are on the crystal's structure and ground state.", "r²SCAN puts Eu's filled 4f levels too high, which narrows the gap of a compound of divalent Eu or closes it, and its volume can be 5% too small. It also binds trivalent Eu too weakly, by about 0.6 eV for each Eu atom beyond its usual error, in our test against measurement.", "Beside the open 4f shell of trivalent Ce, Eu or Yb, the gap in r²SCAN usually opens at the 4f levels, and was 4 to 8 times too narrow in our tests on five oxides.", "r²SCAN can choose the wrong magnetic order, or give one to a crystal that really has none."], "caution": "The crystal's structure or ground state is in some doubt; see the notes after the results.", "values": {"sites": {"Eu": {"isomer_shift_mm_per_s": 2.8, "quadrupole_coupling_mm_per_s": null}}}, "structure": {"cell": {"a": 5.849, "b": 5.944, "c": 10.121, "beta": 124.96}, "sites": [["Sr", "4e", 0.2595, 0.041, 0.7491], ["Eu", "2a", 0, 0, 0], ["Nb", "2d", 0.5, 0, 0.5], ["O", "4e", 0.1793, 0.0329, 0.2686], ["O", "4e", 0.271, 0.6932, 0.0436], ["O", "4e", 0.3639, 0.2271, 0.0526]], "relaxed_in": "r²SCAN", "starting_structure": "a guess, made by putting other elements into another crystal's structure, and relaxing or resizing it with learned potentials"}, "ground_state": {"method": "r²SCAN", "program": "dft", "energy_above_hull_meV_per_atom": 0, "magnetic_order": "ferromagnetic", "kind_of_order_is_decided_in_this_method": false}, "notes_on_the_results": {"notes": ["At Eu the calculation gives a quadrupole coupling eQVzz of +5.78 mm/s, from Vzz = +4.60 at 70° to its shortest bond (to O) and η = 0.20, with Vzz in 10²¹ V/m².", "No quadrupole coupling is given as a value, since the f shell isn't half full, and this calculation can't be relied on for which of its orbitals are filled.", "No hyperfine field is given, since in our tests at Eu and Gd its contact part was 3 to 8 times the whole measured field.", "The remaining notes are on the crystal's structure and ground state.", "Learned potentials relaxed some other structures of this formula and put them higher, and DFT didn't calculate them, so one may still be lower.", "Its Eu has a moment of about 6 μB, which marks it as trivalent, or nearly so. The real trivalent ion has no moment in its ground state, since its orbital moment, which is left out here, cancels its spin. r²SCAN also puts its one empty majority-spin 4f level at or just above the Fermi level, which closes any real gap or makes it far too narrow.", "The magnetic order is undecided, since the lowest states are too close to rank with confidence.", "The gap depends on the order: in r²SCAN and on the same k-points, another state, with opposed spins and no net moment, has a gap that is 0.10 eV wider."]}, "run_times": {"this_property": ["r²SCAN single point with electric field gradients (20 atoms, 140 k-points, spin-polarised): 1.9 min on 16 vCPUs (Intel Xeon)."]}}